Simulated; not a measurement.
{"formula": "MnReF6", "space_group": "R-3", "property": "effective masses", "method": {"name": "r²SCAN+U without spin–orbit coupling or phonons, as the bare bands' conductivity masses, averaged over each edge's carriers at 300 K", "program": "The DFT code and BoltzTraP2 26.3.1"}, "notes": ["A carrier's mass is the harmonic mean over directions.", "The distance to the next band is the least at one k-point, among the states within 0.1 eV of the edge.", "A density-of-states mass is that of one band with both spins which would hold as many carriers.", "Spin–orbit coupling on its heavy atoms can change the masses markedly.", "The moments are held in their order, which a real crystal may have lost at 300 K. Another order, even of nearly the same energy, can halve or double a heavy mass.", "These masses can depend strongly on the U, and with the same U two codes differed by a quarter in one of our tests. Real carriers in such a crystal may hop as small polarons, which are left out.", "Coordinates of k are in the reciprocal axes of the conventional cell.", "The remaining notes are on the crystal's structure and ground state.", "With spin–orbit coupling a gap in r²SCAN+U is usually too narrow, so it needn't be nearer the real one than the gap without.", "The magnetic orders were compared without spin–orbit coupling, which is strong on Re, and can change which is lowest.", "r²SCAN+U can choose the wrong magnetic order, or give one to a crystal that really has none."], "caution": "Some of these results are doubtful; see the notes after them.", "values": {"electron_mass_mₑ": 13, "electron_masses_by_direction_mₑ": {"in the ab plane": 10, "along c": 28}, "electron_density_of_states_mass_mₑ": 13, "effective_density_of_conduction_states_at_300_K_per_cm3": 1.2e+21, "conduction_bottom_at": "zone-boundary point k = (0, 0.5, 1)", "distance_to_the_next_conduction_band_of_its_spin_eV": 0.01, "distance_to_the_conduction_bottom_of_the_other_spin_eV": 1.47, "hole_mass_mₑ": 20, "hole_masses_by_direction_mₑ": {"in the ab plane": 30, "along c": 12}, "hole_density_of_states_mass_mₑ": 22, "effective_density_of_valence_states_at_300_K_per_cm3": 2.7e+21, "valence_top_at": "zone-boundary point k = (0, 0.5, 1)", "distance_to_the_next_valence_band_of_its_spin_eV": 0.0, "distance_to_the_valence_top_of_the_other_spin_eV": 0.96}, "structure": {"cell": {"a": 5.232, "c": 14.343}, "sites": [["Mn", "3a", 0, 0, 0], ["Re", "3b", 0, 0, 0.5], ["F", "18f", 0.0142, 0.3799, 0.2466]], "relaxed_in": "r²SCAN+U (U = 1.7 eV on Mn)", "starting_structure": "a calculated one, made by putting other elements into a structure from the Materials Project or the Crystallography Open Database and relaxing it with the learned potential PET-OMat"}, "ground_state": {"method": "r²SCAN+U", "program": "dft", "energy_above_hull_meV_per_atom": 0, "magnetic_order": "ferrimagnetic"}, "notes_on_the_results": {"notes": ["The remaining notes are on the crystal's structure and ground state.", "The crystal has moments on Re, which has no U, and in our tests on such compounds the gap in r²SCAN+U was typically a third of HSE06's."], "on_the_method": {"known_error": "We have no test on magnets or on bands as narrow as its electrons' and holes', whose masses depend strongly on the functional and the U, and whose real carriers often hop as small polarons."}}, "run_times": {"this_property": ["r²SCAN+U single point with band energies, 5 runs (8 atoms, 432 k-points, spin-polarised): from 7 s (bands at 14 k-points) to 14 s (bands at 320 k-points) on 16 vCPUs, summing to 57 s.", "r²SCAN+U single point with band energies (8 atoms, 432 k-points, bands at 1 k-point, spin-polarised): 25 s on 4 vCPUs (Intel Xeon).", "BoltzTraP2, band interpolation and Boltzmann transport (8 atoms, 6 bands, 357 irreducible k-points): 9 s on 4 vCPUs (AMD EPYC).", "Together these used 17 vCPU-minutes."]}}